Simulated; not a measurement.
{"formula": "Rb3Ce2SnS6", "space_group": "C2/m", "property": "relaxed structure and formation energy", "method": {"name": "r²SCAN+rVV10", "program": "dft", "known_error": "On compounds with a large volume per atom in our tests, it missed measured formation enthalpies by 0.06 eV per atom and volumes by 1.7% on average. Its competing phases and elements may have used any of our builds. Put on one zero, their energies agreed within 0.13 meV per atom in nine of ten, but about one magnetic run in fifty ended in another state."}, "notes": ["A learned potential took the relaxation's first steps, and DFT finished it. No distortion of lower symmetry was looked for, except any that an order of spins or orbitals brings, so the crystal may be unstable against one.", "The values with spin–orbit coupling rest on a further run, with no atom moved and the spins started along c. All the others leave it out.", "The hull is built from a list of measured and predicted phases of these elements, in the same method. Most of those were relaxed by a learned potential and then loosely by DFT, which in a few left the potential's cell as it was.", "The states at the Fermi level are averaged over about 0.1 eV.", "A label such as Rb1 counts that element's sites, in the structure's order.", "The formation energy is relative to bcc Rb, fcc Ce, grey Sn and orthorhombic S₈.", "Our list of phases has no other structure of this formula, so none was compared.", "r²SCAN leaves the 4f electron of trivalent Ce at the Fermi level, which can make an insulator a metal. A partly filled 4f shell has several states in r²SCAN, and a calculation can end in one that is up to 0.1 eV per atom above the lowest.", "r²SCAN+rVV10 can give a metal moments that are too large, or that the real one lacks, and can choose the wrong order.", "The moment on Ce is the spin alone, without the orbital moment, which opposes the spin and is usually larger."], "caution": "Some of these results are doubtful; see the notes after them.", "structure": {"cell": {"a": 7.282, "b": 12.598, "c": 7.9, "beta": 107.81}, "sites": [["Rb", "2a", 0, 0, 0], ["Rb", "4g", 0, 0.3397, 0], ["Ce", "4h", 0, 0.1672, 0.5], ["Sn", "2d", 0, 0.5, 0.5], ["S", "4i", 0.2189, 0, 0.6948], ["S", "8j", 0.2392, 0.3268, 0.6976]], "relaxed_in": "r²SCAN+rVV10", "before_relaxation": {"source": "a calculated one from the Alexandria database", "space_group": "C2/m", "cell": {"a": 7.351, "b": 12.725, "c": 7.983, "beta": 107.83}, "sites": [["Rb", "2a", 0, 0, 0], ["Rb", "4g", 0, 0.3389, 0], ["Ce", "4h", 0, 0.1671, 0.5], ["Sn", "2d", 0, 0.5, 0.5], ["S", "4i", 0.2166, 0, 0.693], ["S", "8j", 0.239, 0.326, 0.6948]]}}, "values": {"formation_energy_eV_per_atom": -1.716, "energy_above_hull_meV_per_atom": 27, "cohesive_energy_eV_per_atom": 4.48, "band_gap_eV": 0.0, "states_at_fermi_level_per_eV_per_atom": 0.93, "unenhanced_sommerfeld_coefficient_mJ_per_K2_per_mol_of_atoms": 2.19, "density_g_per_cm3": 4.08, "volume_Å3_per_atom": 28.75, "magnetic_order": "antiferromagnetic", "kind_of_order_is_decided_in_this_method": false, "net_moment_μB_per_formula_unit": 0.0, "formation_energy_with_spin_orbit_eV_per_atom": -1.715, "band_gap_with_spin_orbit_eV": 0.0, "states_at_fermi_level_with_spin_orbit_per_eV_per_atom": 0.93, "dimensions_of_bonding": 3, "is_polar": false, "nearest_neighbours_Å": {"Ce–S": 2.8, "Sn–S": 2.91, "Rb–S": 3.27}, "neighbours": {"Rb1": "6 S (2 at 3.27 and 4 at 3.36 Å) [RbS₆ octahedron, angles 77 to 103°]", "Rb2": "6 S (2 at 3.31, 2 at 3.33 and 2 at 3.36 Å) [RbS₆ octahedron, angles 76 to 105°]", "Ce": "6 S at 2.80 Å [CeS₆ octahedron, angles 82 to 95°]", "Sn": "6 S (2 at 2.91 and 4 at 2.93 Å) [SnS₆ octahedron, angles 83 to 97°]", "S1": "2 Ce at 2.80 Å, 1 Sn at 2.91 Å and 3 Rb (1 at 3.27 and 2 at 3.33 Å)", "S2": "2 Ce at 2.80 Å, 1 Sn at 2.93 Å and 3 Rb (1 at 3.31 and 2 at 3.36 Å)"}, "lowest_mixture_of_other_formulas": [{"formula": "RbCeS2", "space_group": "R-3m", "share_of_atoms": 0.667, "formation_energy_eV_per_atom": -2.128, "structure_is_from": "the Materials Project"}, {"formula": "RbSnS2", "space_group": "Pnma", "share_of_atoms": 0.333, "formation_energy_eV_per_atom": -0.974, "structure_is_from": "Alexandria"}], "energy_above_that_mixture_meV_per_atom": 27}, "notes_on_the_results": {"notes": ["Through its 6 S, Ce shares edges with 3 Ce and 3 Sn. Through its 6 S, Sn shares edges with 6 Ce. That count leaves out Rb.", "The magnetic order is undecided, since the states that were compared may fill their orbitals differently.", "Any gap is under 0.05 eV. Its Fermi level lies less than 0.1 eV above a gap of about 0.3 eV, with 2 electrons between them for every 24 atoms, and less than 0.1 eV below a gap of about 0.7 eV, with 2 holes between them for every 24 atoms."]}, "run_times": {"relaxation_and_ground_state": ["The learned potential PET-MAD, first guess at the structure, which DFT may not use (12 atoms): 10 s on 4 vCPUs (Intel Xeon).", "r²SCAN+rVV10 single point (12 atoms, 30 k-points, spin-polarised): 32 s on 4 vCPUs (Intel Xeon).", "r²SCAN+rVV10 single point, 17 runs (light settings): from 8 s (12 atoms, 160 k-points, spin-polarised) to 45 s (24 atoms, 90 k-points, spin-polarised) on 16 vCPUs, summing to 6.3 min.", "r²SCAN+rVV10 relaxation, 4 runs (spin-polarised): from 14 s (12 atoms, 5×5×5 k-mesh, 2 steps) to 38 s (24 atoms, 147 k-points, 4 steps) on 16 vCPUs (AMD EPYC), summing to 88 s.", "r²SCAN+rVV10 single point with band energies (24 atoms, 147 k-points, bands at 119 k-points, spin-polarised): 68 s on 16 vCPUs (AMD EPYC).", "r²SCAN+rVV10 single point with density of states (24 atoms, 36 k-points, 288-point k-mesh for the density of states, spin-polarised): 3.7 min on 16 vCPUs (Intel Xeon).", "r²SCAN+rVV10+SOC single point with density of states (24 atoms, 36 k-points, 288-point k-mesh for the density of states): 13 min on 16 vCPUs (AMD EPYC).", "Together these used 6.9 vCPU-hours."]}}